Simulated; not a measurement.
{"formula": "Ni13Al4Sb2Si2O28", "space_group": "C2/m", "property": "Bader charges", "method": {"name": "r²SCAN+U (U = 2.4 eV on Ni), with Bader's analysis of the density", "program": "our DFT code", "known_error": "In our tests on over 100 crystals, our DFT code's and VASP's mean charges of an element differed by 0.01 e in the median, and by about 0.3 e at most, in perchlorates, where our DFT code's match a calculation with all the electrons."}, "notes": ["Sites are numbered by element in the order of the structure's list, and are given only where an element's atoms differ by 0.05 e or more.", "A Bader charge is not an oxidation state: in a salt it's usually smaller, and in an alloy it also counts how the atoms share the space.", "Our own script averages the atoms' charges, and gives any maximum of the density on a bond between two like atoms of a non-metal or metalloid to those atoms.", "The values leave out spin–orbit coupling.", "The remaining notes are on the crystal's structure and ground state.", "In our tests on oxides of divalent Mn or Ni, the gap in r²SCAN with a U was mostly too narrow, by up to 1.8 eV.", "r²SCAN+U can choose the wrong magnetic order, or give one to a crystal that really has none."], "caution": "The crystal's structure or ground state is in some doubt; see the notes after the results.", "values": {"mean_charges_e": {"Ni": 1.34, "Al": 2.57, "Sb": 3.0, "Si": 3.31, "O": -1.44}, "charges_of_unlike_sites_e": {"O1": -1.53, "O2": -1.51, "O3": -1.64, "O4": -1.51, "O5": -1.45, "O6": -1.43, "O7": -1.27, "O8": -1.27}, "mean_basin_volumes_Å3": {"Ni": 9.6, "Al": 3.4, "Sb": 9.2, "Si": 2.8, "O": 12.6}}, "structure": {"cell": {"a": 5.371, "b": 22.493, "c": 8.696, "beta": 100.6}, "sites": [["Ni", "2a", 0, 0, 0], ["Ni", "4g", 0, 0.2872, 0], ["Ni", "4g", 0, 0.4279, 0], ["Ni", "8j", 0.2168, 0.1439, 0.6405], ["Ni", "8j", 0.222, 0.4305, 0.6454], ["Al", "8j", 0.2229, 0.2852, 0.6728], ["Sb", "4g", 0, 0.1402, 0], ["Si", "4i", 0.2349, 0, 0.6892], ["O", "4i", 0.068, 0, 0.3545], ["O", "4i", 0.3108, 0, 0.8795], ["O", "8j", 0.1066, 0.2773, 0.3652], ["O", "8j", 0.1555, 0.4401, 0.3848], ["O", "8j", 0.1675, 0.1492, 0.3996], ["O", "8j", 0.196, 0.2096, 0.1172], ["O", "8j", 0.1989, 0.0749, 0.1194], ["O", "8j", 0.2204, 0.3565, 0.1223]], "relaxed_in": "r²SCAN+U (U = 2.4 eV on Ni)", "starting_structure": "a calculated one from the Materials Project"}, "ground_state": {"method": "r²SCAN+U", "program": "our DFT code", "energy_above_hull_meV_per_atom": 40, "magnetic_order": "ferrimagnetic", "kind_of_order_is_decided_in_this_method": false}, "notes_on_the_results": {"notes": ["The remaining notes are on the crystal's structure and ground state.", "The magnetic order is undecided, since the lowest states are too close to rank with confidence."]}, "run_times": {"this_property": ["Our DFT code, r²SCAN+U single point with Bader charges (49 atoms, 80 k-points, spin-polarised): 3.6 min on 16 vCPUs (AMD EPYC)."]}}